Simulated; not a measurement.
{"material": "ScRh on BP(001)", "family": "metallic compounds on III–V and II–VI semiconductors", "design": {"semiconductor": "BP", "face": "(001)", "contact": "ScRh"}, "name": "ScRh on BP(001)", "semiconductor": "BP", "semiconductor_face": "(001)", "contact": "ScRh", "contact_structure": "relaxed from COD 2310892", "contact_space_group": "Pm-3m", "spin": "none, so any magnetic order is left out", "terminating_element": null, "segregated_element": null, "method": "Periodic cells of alternating semiconductor and contact, each with two interfaces and its own orientation of the contact, which takes the strain. The learned potential PET-MAD chose each cell's endings and arrangement. Our DFT code then relaxed all but the semiconductor's middle in r²SCAN (PAW, 480 eV). A barrier joins r²SCAN's Fermi level to the bulk's HSE06 band edges through the electrostatic potential in that middle, with spin–orbit coupling in the valence edge. It and the interface energy are means of the cell's two interfaces. The interface energy is against the bulk semiconductor and the strained contact, whose strain energy is the learned potential's, at the chemical potentials given, which are in the middle of any range that is left free, and against the pure element for any added atoms. That with no reservoir has each cell at the potentials that favour it least, of those that the two crystals allow. A relaxation has settled once its forces are under 0.12 eV/Å and the next step promises under 0.03 eV, or once they are under 0.35 eV/Å and two steps have gained under 0.03 eV.", "check_against_measurements": {"summary": "This method failed its comparison with measurements on such contacts. Against 47 published barriers of cleanly laid contacts on III–V crystals, nearly all pure metals and two on an antimony-covered face, it was 0.30 eV off (root mean square), and 0.19 eV too low on average. The difference between two contacts on one crystal was 0.22 eV off, which is worse than the 0.17 eV of predicting none, though the difference between two semiconductors under one metal did beat that. These compounds, the ordered alloys and interface energies are unchecked. So these values are this method's, and aren't known to be a real contact's.", "properties": {}}, "notes": ["every interface is clean and at 0 K; the search lets the outer 3 to 4 Å of each crystal mix, which for a reactive metal can take up most or all of the contact, as that may be only 11 Å thick", "the search is short and can miss the lowest arrangement, and the barriers have no image lowering or band bending", "the k-mesh is shifted to leave out the zone's centre, so states at a band's very edge aren't sampled; a negative barrier means that the Fermi level lies in the band, and its size is rough", "VASP supplied the band edges' small steps from the k-mesh to the true extrema, and the spin–orbit shift"], "caution": "Some of these results are doubtful; see the notes after them.", "electron_barrier_eV": 0.66, "hole_barrier_eV": 1.28, "hse06_band_gap_eV": 1.95, "interface_energy_J_per_m2": 0.83, "interface_energy_with_no_reservoir_J_per_m2": 2.05, "values_are": "means over the cells", "cells_without_a_result": 0, "barrier_standard_error_eV": 0.11, "barrier_standard_error_is": "from these cells' scatter", "chemical_potentials_against_the_elements_eV": {"B": -0.48, "P": -0.48, "Sc": -1.09, "Rh": -1.09}, "cells": [{"contact_face": "(100)", "contact_strains_percent": [-0.2, -0.2], "area_angstrom2": 41.1, "formula": "B36P40Rh16Sc20", "electron_barrier_eV": 0.55, "hole_barrier_eV": 1.4, "interface_energy_J_per_m2": 0.78, "k_mesh": [4, 4, 1], "largest_force_eV_per_angstrom": 0.028, "relaxation_settled": true, "thickest_mixed_layer_angstrom": 0.0, "contact_atoms": 36, "contact_atoms_over_3.6_angstrom_from_the_semiconductors": 20, "structure_from_the_learned_potential": {"lattice_angstrom": [[6.409, 0.0, 0.0], [0.0, 6.409, 0.0], [-1.605, -1.599, 36.189]], "species": ["Sc", "Sc", "Sc", "Sc", "Rh", "Rh", "Rh", "Rh", "Sc", "Sc", "Sc", "Sc", "P", "P", "P", "P", "B", "B", "B", "B", "P", "P", "P", "P", "B", "B", "B", "B", "P", "P", "P", "P", "B", "B", "B", "B", "P", "P", "P", "P", "B", "B", "B", "B", "P", "P", "P", "P", "B", "B", "B", "B", "P", "P", "P", "P", "B", "B", "B", "B", "P", "P", "P", "P", "B", "B", "B", "B", "P", "P", "P", "P", "B", "B", "B", "B", "P", "P", "P", "P", "B", "B", "B", "B", "P", "P", "P", "P", "Sc", "Sc", "Sc", "Sc", "Rh", "Rh", "Rh", "Rh", "Sc", "Sc", "Sc", "Sc", "Rh", "Rh", "Rh", "Rh", "Sc", "Sc", "Sc", "Sc", "Rh", "Rh", "Rh", "Rh"], "cartesian_positions_angstrom": [[3.199, 1.598, -14.862], [3.2, 4.803, -14.862], [6.404, 4.803, -14.862], [6.404, 1.598, -14.862], [1.595, 6.402, -13.192], [4.8, 3.198, -13.192], [4.8, 6.402, -13.192], [1.595, 3.198, -13.192], [3.204, 1.598, -11.581], [3.204, 4.803, -11.581], [6.409, 1.598, -11.581], [-0.0, 4.803, -11.58], [4.808, 6.405, -10.246], [1.604, 6.405, -10.246], [1.604, 3.201, -10.246], [4.808, 3.2, -10.246], [0.004, 3.204, -9.071], [0.004, 6.408, -9.07], [3.208, 3.204, -9.07], [3.209, 6.408, -9.07], [6.413, 1.602, -7.931], [6.412, 4.806, -7.931], [3.206, 1.602, -7.931], [3.206, 4.807, -7.931], [1.605, 1.603, -6.803], [1.604, 4.808, -6.804], [4.809, 1.603, -6.806], [4.809, 4.807, -6.805], [1.603, 0.0, -5.665], [1.602, 3.205, -5.665], [4.807, -0.0, -5.667], [4.808, 3.205, -5.668], [3.206, 3.205, -4.534], [3.206, 0.0, -4.533], [6.409, 3.205, -4.533], [6.409, 0.0, -4.534], [3.205, 4.807, -3.399], [3.205, 1.602, -3.399], [6.409, 4.807, -3.399], [6.409, 1.602, -3.399], [4.807, 1.602, -2.266], [4.807, 4.807, -2.266], [1.602, 1.602, -2.266], [1.602, 4.807, -2.266], [4.807, 3.205, -1.133], [4.807, 0.0, -1.133], [1.602, 3.205, -1.133], [1.602, 0.0, -1.133], [0.0, 0.0, 0.0], [0.0, 3.205, 0.0], [3.205, 0.0, 0.0], [3.205, 3.205, 0.0], [0.0, 1.602, 1.133], [0.0, 4.807, 1.133], [3.205, 1.602, 1.133], [3.205, 4.807, 1.133], [1.602, 4.807, 2.266], [1.602, 1.602, 2.266], [4.807, 4.807, 2.266], [4.807, 1.602, 2.266], [1.602, 0.0, 3.399], [1.602, 3.205, 3.399], [4.807, 0.0, 3.399], [4.807, 3.205, 3.399], [3.204, 3.203, 4.535], [3.204, 0.001, 4.534], [-0.0, 3.204, 4.535], [-0.0, 0.0, 4.535], [3.204, 4.806, 5.666], [3.204, 1.601, 5.669], [-0.002, 4.806, 5.666], [-0.001, 1.602, 5.669], [4.806, 1.603, 6.807], [4.806, 4.808, 6.805], [1.601, 1.604, 6.807], [1.602, 4.808, 6.804], [1.601, 3.207, 7.932], [4.806, 3.206, 7.932], [4.806, 6.409, 7.932], [1.601, 6.41, 7.932], [-0.002, 3.206, 9.072], [3.203, 3.206, 9.071], [6.407, 6.411, 9.072], [3.202, 6.411, 9.072], [3.201, 1.602, 10.247], [3.202, 4.806, 10.247], [6.406, 1.602, 10.247], [6.406, 4.806, 10.247], [4.803, 6.405, 11.587], [1.598, 6.405, 11.587], [4.803, 3.201, 11.588], [1.598, 3.201, 11.588], [6.404, 4.795, 13.2], [6.404, 1.59, 13.2], [3.199, 4.795, 13.2], [3.199, 1.59, 13.2], [1.596, 6.403, 14.87], [4.801, 6.403, 14.87], [4.801, 3.198, 14.871], [1.597, 3.198, 14.871], [3.195, 1.597, 16.488], [3.195, 4.801, 16.488], [6.4, 1.597, 16.488], [6.4, 4.801, 16.488], [1.595, 6.406, 18.098], [1.595, 3.201, 18.099], [4.799, 6.406, 18.098], [4.799, 3.201, 18.099], [3.195, 1.599, 19.709], [3.195, 4.804, 19.709], [6.399, 1.599, 19.709], [6.399, 4.804, 19.709]]}, "structure_relaxed_in_r2scan": {"lattice_angstrom": [[6.409, 0.0, 0.0], [0.0, 6.409, 0.0], [-1.605, -1.605, 36.556]], "species": ["Sc", "Sc", "Sc", "Sc", "Rh", "Rh", "Rh", "Rh", "Sc", "Sc", "Sc", "Sc", "P", "P", "P", "P", "B", "B", "B", "B", "P", "P", "P", "P", "B", "B", "B", "B", "P", "P", "P", "P", "B", "B", "B", "B", "P", "P", "P", "P", "B", "B", "B", "B", "P", "P", "P", "P", "B", "B", "B", "B", "P", "P", "P", "P", "B", "B", "B", "B", "P", "P", "P", "P", "B", "B", "B", "B", "P", "P", "P", "P", "B", "B", "B", "B", "P", "P", "P", "P", "B", "B", "B", "B", "P", "P", "P", "P", "Sc", "Sc", "Sc", "Sc", "Rh", "Rh", "Rh", "Rh", "Sc", "Sc", "Sc", "Sc", "Rh", "Rh", "Rh", "Rh", "Sc", "Sc", "Sc", "Sc", "Rh", "Rh", "Rh", "Rh"], "cartesian_positions_angstrom": [[3.204, 1.602, -15.032], [3.204, 4.807, -15.032], [6.408, 4.807, -15.032], [6.408, 1.602, -15.033], [1.6, 6.41, -13.358], [4.805, 3.205, -13.358], [4.805, 6.41, -13.358], [1.6, 3.205, -13.358], [3.204, 1.603, -11.73], [3.204, 4.808, -11.73], [6.409, 1.603, -11.73], [-0.0, 4.808, -11.73], [4.808, 6.41, -10.261], [1.604, 6.41, -10.261], [1.604, 3.206, -10.261], [4.808, 3.206, -10.261], [0.001, 3.206, -9.096], [0.001, 6.411, -9.096], [3.206, 3.206, -9.096], [3.206, 6.41, -9.096], [6.409, 1.604, -7.955], [6.41, 4.808, -7.956], [3.206, 1.604, -7.956], [3.205, 4.808, -7.957], [1.603, 1.603, -6.818], [1.603, 4.808, -6.817], [4.807, 1.603, -6.816], [4.807, 4.807, -6.817], [1.602, 0.001, -5.679], [1.602, 3.205, -5.678], [4.807, 0.0, -5.678], [4.807, 3.206, -5.677], [3.204, 3.204, -4.539], [3.204, 0.0, -4.539], [6.41, 3.204, -4.538], [6.41, -0.0, -4.538], [3.205, 4.807, -3.399], [3.205, 1.602, -3.399], [6.409, 4.807, -3.399], [6.409, 1.602, -3.399], [4.807, 1.602, -2.266], [4.807, 4.807, -2.266], [1.602, 1.602, -2.266], [1.602, 4.807, -2.266], [4.807, 3.205, -1.133], [4.807, 0.0, -1.133], [1.602, 3.205, -1.133], [1.602, 0.0, -1.133], [0.0, 0.0, 0.0], [0.0, 3.205, 0.0], [3.205, 0.0, 0.0], [3.205, 3.205, 0.0], [0.0, 1.602, 1.133], [0.0, 4.807, 1.133], [3.205, 1.602, 1.133], [3.205, 4.807, 1.133], [1.602, 4.807, 2.266], [1.602, 1.602, 2.266], [4.807, 4.807, 2.266], [4.807, 1.602, 2.266], [1.602, 0.0, 3.399], [1.602, 3.205, 3.399], [4.807, 0.0, 3.399], [4.807, 3.205, 3.399], [3.205, 3.204, 4.54], [3.205, 0.0, 4.54], [0.0, 3.204, 4.54], [0.0, 0.0, 4.54], [3.204, 4.807, 5.681], [3.204, 1.602, 5.682], [-0.0, 4.807, 5.68], [-0.0, 1.602, 5.681], [4.807, 1.603, 6.822], [4.807, 4.807, 6.822], [1.602, 1.603, 6.822], [1.602, 4.807, 6.822], [1.602, 3.205, 7.962], [4.806, 3.205, 7.962], [4.806, 6.409, 7.962], [1.602, 6.409, 7.962], [-0.0, 3.205, 9.102], [3.204, 3.205, 9.103], [6.409, 6.41, 9.102], [3.204, 6.41, 9.103], [3.204, 1.602, 10.268], [3.204, 4.807, 10.268], [6.409, 1.602, 10.268], [6.409, 4.807, 10.268], [4.806, 6.408, 11.729], [1.602, 6.408, 11.729], [4.806, 3.203, 11.729], [1.602, 3.203, 11.729], [6.408, 4.803, 13.35], [6.408, 1.599, 13.35], [3.203, 4.803, 13.35], [3.203, 1.599, 13.35], [1.6, 6.406, 15.028], [4.805, 6.406, 15.028], [4.805, 3.202, 15.028], [1.6, 3.202, 15.028], [3.202, 1.6, 16.642], [3.202, 4.804, 16.642], [6.407, 1.6, 16.642], [6.407, 4.804, 16.642], [1.599, 6.406, 18.275], [1.599, 3.202, 18.275], [4.804, 6.406, 18.275], [4.804, 3.202, 18.275], [3.202, 1.599, 19.902], [3.202, 4.804, 19.902], [6.406, 1.599, 19.902], [6.406, 4.804, 19.902]]}}, {"contact_face": "(100)", "contact_strains_percent": [-0.2, -0.2], "area_angstrom2": 51.3, "formula": "B45P52Rh20Sc24", "electron_barrier_eV": 0.77, "hole_barrier_eV": 1.17, "interface_energy_J_per_m2": 0.89, "rough_electron_barriers_at_the_semiconductors_upper_and_lower_faces_from_the_field_in_its_middle_eV": [0.69, 0.85], "k_mesh": [4, 4, 1], "largest_force_eV_per_angstrom": 0.107, "relaxation_settled": true, "thickest_mixed_layer_angstrom": 0.3, "contact_atoms": 44, "contact_atoms_over_3.6_angstrom_from_the_semiconductors": 29, "structure_from_the_learned_potential": {"lattice_angstrom": [[3.205, 6.409, 0.0], [-6.409, 3.205, 0.0], [0.799, -1.438, 37.932]], "species": ["Sc", "Sc", "Sc", "Sc", "Sc", "Rh", "Rh", "Rh", "Rh", "Rh", "Sc", "Sc", "Sc", "Sc", "Sc", "P", "P", "P", "P", "P", "P", "B", "B", "B", "B", "B", "P", "P", "P", "P", "P", "B", "B", "B", "B", "B", "P", "P", "P", "P", "P", "B", "B", "B", "B", "B", "P", "P", "P", "P", "P", "B", "B", "B", "B", "B", "P", "P", "P", "P", "P", "B", "B", "B", "B", "B", "P", "P", "P", "P", "P", "B", "B", "B", "B", "B", "P", "P", "P", "P", "P", "B", "B", "B", "B", "B", "P", "P", "P", "P", "P", "B", "B", "B", "B", "B", "P", "P", "P", "P", "P", "B", "B", "B", "B", "B", "P", "P", "P", "P", "P", "Sc", "Sc", "Sc", "P", "Sc", "Rh", "Rh", "Rh", "Rh", "Rh", "Sc", "Sc", "Sc", "Sc", "Sc", "Rh", "Rh", "Rh", "Rh", "Rh", "Sc", "Sc", "Sc", "Sc", "Sc", "Rh", "Rh", "Rh", "Rh", "Rh"], "cartesian_positions_angstrom": [[-1.773, 3.531, -15.97], [-3.698, 6.1, -15.959], [-1.131, 8.018, -15.942], [0.137, 0.965, -15.908], [0.794, 5.454, -15.902], [-1.439, 5.778, -14.326], [-4.051, 3.861, -14.3], [0.44, 3.186, -14.298], [-2.078, 1.262, -14.26], [-3.358, 8.366, -14.23], [-1.777, 3.448, -12.809], [-3.806, 6.057, -12.766], [-1.164, 8.112, -12.722], [0.967, 5.403, -12.539], [0.172, 0.986, -12.463], [-1.446, 5.728, -11.793], [1.569, 3.226, -10.392], [-1.588, 2.685, -10.245], [-4.815, 2.819, -10.223], [1.618, 6.789, -10.204], [-1.605, 6.87, -9.981], [0.022, 3.146, -9.157], [-3.291, 6.464, -9.103], [-3.189, 3.101, -9.098], [3.197, 6.406, -9.058], [0.036, 6.504, -9.007], [-3.188, 4.791, -8.035], [-0.016, 4.793, -8.018], [0.071, 1.601, -7.934], [-3.28, 8.024, -7.909], [-3.19, 1.623, -7.826], [-1.604, 4.805, -6.856], [-4.764, 4.799, -6.816], [1.554, 4.807, -6.798], [-1.633, 8.017, -6.777], [-1.554, 1.609, -6.777], [-4.806, 3.211, -5.659], [1.606, 3.199, -5.676], [1.596, 6.408, -5.66], [-1.585, 3.219, -5.673], [-1.615, 6.398, -5.68], [-0.008, 6.411, -4.535], [-3.197, 3.205, -4.535], [-3.207, 6.408, -4.535], [-0.001, 0.0, -4.528], [0.008, 3.206, -4.533], [-3.205, 1.602, -3.399], [-3.205, 4.807, -3.399], [-3.205, 8.012, -3.399], [0.0, 1.602, -3.399], [0.0, 4.807, -3.399], [1.602, 4.807, -2.266], [-1.602, 1.602, -2.266], [-1.602, 4.807, -2.266], [-1.602, 8.012, -2.266], [-4.807, 4.807, -2.266], [1.602, 6.409, -1.133], [-1.602, 3.205, -1.133], [-1.602, 6.409, -1.133], [-4.807, 3.205, -1.133], [1.602, 3.205, -1.133], [-3.205, 6.409, 0.0], [0.0, 0.0, 0.0], [0.0, 3.205, 0.0], [0.0, 6.409, 0.0], [-3.205, 3.205, 0.0], [-3.205, 8.012, 1.133], [0.0, 1.602, 1.133], [0.0, 4.807, 1.133], [-3.205, 1.602, 1.133], [-3.205, 4.807, 1.133], [-1.602, 4.807, 2.266], [-1.602, 8.012, 2.266], [-4.807, 4.807, 2.266], [1.602, 4.807, 2.266], [-1.602, 1.602, 2.266], [-1.602, 6.409, 3.399], [-4.807, 3.205, 3.399], [1.602, 3.205, 3.399], [1.602, 6.409, 3.399], [-1.602, 3.205, 3.399], [0.0, 3.212, 4.534], [0.0, 6.411, 4.535], [-3.204, 3.2, 4.534], [-3.204, 6.402, 4.536], [-0.001, -0.001, 4.531], [-0.01, 4.816, 5.677], [-3.207, 1.6, 5.673], [-3.195, 4.793, 5.673], [-3.197, 8.008, 5.666], [-0.011, 1.607, 5.657], [-4.814, 4.773, 6.77], [1.606, 4.838, 6.785], [-1.608, 1.648, 6.807], [-1.6, 7.968, 6.817], [-1.603, 4.808, 6.847], [-4.807, 6.395, 7.84], [-4.813, 3.154, 7.914], [1.602, 6.478, 7.916], [-1.61, 3.23, 8.016], [-1.603, 6.381, 8.024], [-0.002, 0.004, 9.031], [0.079, 3.207, 9.048], [-3.289, 6.403, 9.071], [0.046, 6.454, 9.12], [-3.263, 3.194, 9.133], [-3.591, 8.015, 10.146], [0.461, 4.8, 10.163], [0.369, 1.577, 10.179], [-3.7, 4.809, 10.219], [-3.214, 1.639, 10.341], [-5.383, 2.853, 12.209], [-0.511, 6.334, 12.246], [-1.268, 2.244, 12.262], [-3.0, 4.719, 12.453], [1.699, 3.995, 12.44], [1.903, 6.288, 13.826], [-2.546, 6.872, 13.916], [-5.069, 4.97, 13.93], [-3.279, 2.443, 13.954], [-0.606, 4.288, 14.01], [-2.274, 9.138, 15.534], [-0.968, 2.068, 15.544], [-0.318, 6.594, 15.546], [-2.891, 4.644, 15.571], [1.582, 4.022, 15.597], [-0.66, 4.329, 17.193], [-2.571, 6.895, 17.172], [1.908, 6.258, 17.177], [-3.223, 2.414, 17.18], [-5.142, 4.973, 17.175], [-0.337, 6.578, 18.775], [-2.258, 9.139, 18.777], [-0.977, 2.093, 18.77], [-2.899, 4.655, 18.777], [1.586, 4.012, 18.793], [-0.652, 4.337, 20.397], [-2.578, 6.9, 20.393], [1.908, 6.253, 20.39], [-3.224, 2.414, 20.388], [-5.143, 4.975, 20.386]]}, "structure_relaxed_in_r2scan": {"lattice_angstrom": [[3.205, 6.409, 0.0], [-6.409, 3.205, 0.0], [0.802, -1.439, 37.969]], "species": ["Sc", "Sc", "Sc", "Sc", "Sc", "Rh", "Rh", "Rh", "Rh", "Rh", "Sc", "Sc", "Sc", "Sc", "Sc", "P", "P", "P", "P", "P", "P", "B", "B", "B", "B", "B", "P", "P", "P", "P", "P", "B", "B", "B", "B", "B", "P", "P", "P", "P", "P", "B", "B", "B", "B", "B", "P", "P", "P", "P", "P", "B", "B", "B", "B", "B", "P", "P", "P", "P", "P", "B", "B", "B", "B", "B", "P", "P", "P", "P", "P", "B", "B", "B", "B", "B", "P", "P", "P", "P", "P", "B", "B", "B", "B", "B", "P", "P", "P", "P", "P", "B", "B", "B", "B", "B", "P", "P", "P", "P", "P", "B", "B", "B", "B", "B", "P", "P", "P", "P", "P", "Sc", "Sc", "Sc", "P", "Sc", "Rh", "Rh", "Rh", "Rh", "Rh", "Sc", "Sc", "Sc", "Sc", "Sc", "Rh", "Rh", "Rh", "Rh", "Rh", "Sc", "Sc", "Sc", "Sc", "Sc", "Rh", "Rh", "Rh", "Rh", "Rh"], "cartesian_positions_angstrom": [[-1.774, 3.535, -15.994], [-3.694, 6.104, -15.974], [-1.125, 8.023, -15.974], [0.141, 0.975, -15.923], [0.796, 5.453, -15.914], [-1.438, 5.764, -14.342], [-4.043, 3.871, -14.328], [0.446, 3.188, -14.297], [-2.081, 1.267, -14.284], [-3.35, 8.387, -14.264], [-1.775, 3.456, -12.83], [-3.815, 6.062, -12.788], [-1.175, 8.12, -12.771], [0.975, 5.409, -12.562], [0.165, 1.0, -12.472], [-1.444, 5.749, -11.788], [1.596, 3.221, -10.367], [-1.583, 2.696, -10.223], [-4.833, 2.791, -10.206], [1.609, 6.786, -10.175], [-1.613, 6.846, -9.958], [0.029, 3.155, -9.159], [-3.289, 6.458, -9.079], [-3.197, 3.101, -9.109], [3.195, 6.394, -9.056], [0.025, 6.5, -8.991], [-3.192, 4.787, -8.022], [-0.014, 4.796, -8.003], [0.064, 1.598, -7.939], [-3.274, 8.021, -7.897], [-3.19, 1.624, -7.83], [-1.605, 4.801, -6.851], [-4.77, 4.798, -6.817], [1.56, 4.811, -6.794], [-1.629, 8.021, -6.771], [-1.56, 1.612, -6.778], [-4.805, 3.214, -5.658], [1.605, 3.2, -5.674], [1.595, 6.412, -5.659], [-1.586, 3.218, -5.671], [-1.612, 6.399, -5.68], [-0.007, 6.41, -4.534], [-3.198, 3.204, -4.535], [-3.205, 6.407, -4.536], [-0.002, 0.0, -4.529], [0.005, 3.206, -4.533], [-3.205, 1.602, -3.399], [-3.205, 4.807, -3.399], [-3.205, 8.012, -3.399], [0.0, 1.602, -3.399], [0.0, 4.807, -3.399], [1.602, 4.807, -2.266], [-1.602, 1.602, -2.266], [-1.602, 4.807, -2.266], [-1.602, 8.012, -2.266], [-4.807, 4.807, -2.266], [1.602, 6.409, -1.133], [-1.602, 3.205, -1.133], [-1.602, 6.409, -1.133], [-4.807, 3.205, -1.133], [1.602, 3.205, -1.133], [-3.205, 6.409, 0.0], [0.0, 0.0, 0.0], [0.0, 3.205, 0.0], [0.0, 6.409, 0.0], [-3.205, 3.205, 0.0], [-3.205, 8.012, 1.133], [0.0, 1.602, 1.133], [0.0, 4.807, 1.133], [-3.205, 1.602, 1.133], [-3.205, 4.807, 1.133], [-1.602, 4.807, 2.266], [-1.602, 8.012, 2.266], [-4.807, 4.807, 2.266], [1.602, 4.807, 2.266], [-1.602, 1.602, 2.266], [-1.602, 6.409, 3.399], [-4.807, 3.205, 3.399], [1.602, 3.205, 3.399], [1.602, 6.409, 3.399], [-1.602, 3.205, 3.399], [-0.001, 3.21, 4.534], [-0.001, 6.412, 4.536], [-3.206, 3.2, 4.533], [-3.205, 6.405, 4.536], [-0.001, 0.002, 4.531], [-0.01, 4.815, 5.674], [-3.21, 1.602, 5.673], [-3.198, 4.796, 5.669], [-3.202, 8.01, 5.663], [-0.01, 1.609, 5.66], [-4.813, 4.776, 6.771], [1.603, 4.832, 6.785], [-1.609, 1.646, 6.804], [-1.607, 7.972, 6.814], [-1.607, 4.808, 6.838], [-4.808, 6.393, 7.845], [-4.82, 3.16, 7.914], [1.592, 6.47, 7.905], [-1.612, 3.231, 8.004], [-1.61, 6.383, 8.008], [-0.017, 0.006, 9.024], [0.073, 3.21, 9.044], [-3.292, 6.396, 9.075], [0.038, 6.454, 9.111], [-3.265, 3.192, 9.13], [-3.581, 8.02, 10.124], [0.436, 4.798, 10.143], [0.323, 1.582, 10.15], [-3.694, 4.798, 10.225], [-3.217, 1.625, 10.316], [-5.352, 2.876, 12.192], [-0.553, 6.247, 12.258], [-1.33, 2.248, 12.266], [-2.972, 4.689, 12.478], [1.737, 4.005, 12.418], [1.913, 6.289, 13.802], [-2.515, 6.866, 13.926], [-4.997, 4.979, 13.946], [-3.27, 2.491, 13.969], [-0.561, 4.27, 14.036], [-2.267, 9.141, 15.53], [-0.946, 2.063, 15.545], [-0.292, 6.597, 15.544], [-2.86, 4.656, 15.588], [1.606, 4.025, 15.598], [-0.645, 4.33, 17.197], [-2.553, 6.901, 17.181], [1.92, 6.264, 17.181], [-3.212, 2.413, 17.17], [-5.132, 4.978, 17.177], [-0.326, 6.58, 18.782], [-2.25, 9.144, 18.787], [-0.968, 2.095, 18.777], [-2.889, 4.658, 18.79], [1.598, 4.013, 18.806], [-0.645, 4.343, 20.413], [-2.569, 6.904, 20.416], [1.914, 6.248, 20.409], [-3.218, 2.418, 20.4], [-5.135, 4.98, 20.408]]}}], "notes_on_the_results": {"notes": ["in cells 1 and 2 the two interfaces together are rich in the semiconductor's anions, as the search could choose among a face's endings and add atoms; a real contact with fewer to draw on could have another barrier", "the search could add or remove atoms at the chemical potentials given, as if from a reservoir, and the interface energy includes what that gained; had the two crystals been their only source, with pure elements left over, the same cells would give 2.05 J/m², or less if those elements reacted in turn"]}, "run_times": ["structure search with the learned potential PET-MAD, 2 runs (112 to 141 atoms): 428 to 458 s each on 16 vCPUs (AMD EPYC, Intel Xeon).", "r²SCAN relaxation in our DFT code, 2 runs (112 to 141 atoms): 105 to 161 s each on 16 vCPUs (AMD EPYC, Intel Xeon).", "r²SCAN single point in our DFT code (112 atoms): 235 s on 16 vCPUs (AMD EPYC).", "r²SCAN single point in our DFT code (141 atoms): 110 s on 16 vCPUs (AMD EPYC)."]}